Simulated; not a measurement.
{"formula": "Ag3Br2Cl3", "space_group": "Cm", "property": "Bader charges", "method": {"name": "r²SCAN+rVV10, with Bader's analysis of the density", "program": "our DFT code", "known_error": "In our tests on over 100 crystals, our DFT code's and VASP's mean charges of an element differed by 0.01 e in the median, and by about 0.3 e at most, in perchlorates, where our DFT code's match a calculation with all the electrons."}, "notes": ["Sites are numbered by element in the order of the structure's list, and are given only where an element's atoms differ by 0.05 e or more.", "A Bader charge is not an oxidation state: in a salt it's usually smaller, and in an alloy it also counts how the atoms share the space.", "Our own script averages the atoms' charges, and gives any maximum of the density on a bond between two like atoms of a non-metal or metalloid to those atoms."], "caution": "The crystal's structure or ground state is in some doubt; see the notes after the results.", "structure": {"cell": {"a": 11.3, "b": 6.051, "c": 12.069, "beta": 91.05}, "sites": [["Ag", "2a", 0, 0, 0], ["Ag", "2a", -0.0019, 0, 0.6176], ["Ag", "2a", 0.0598, 0, 0.3077], ["Ag", "2a", 0.6103, 0, 0.8079], ["Ag", "2a", 0.6584, 0, 0.5007], ["Ag", "2a", 0.6694, 0, 0.1132], ["Br", "2a", 0.1933, 0, 0.1288], ["Br", "2a", 0.4717, 0, 0.6275], ["Br", "2a", 0.477, 0, 0.9842], ["Br", "2a", 0.8758, 0, 0.4328], ["Cl", "2a", 0.0805, 0, 0.8096], ["Cl", "2a", 0.1757, 0, 0.4876], ["Cl", "2a", 0.5859, 0, 0.3061], ["Cl", "2a", 0.7841, 0, 0.935], ["Cl", "2a", 0.7762, 0, 0.6765], ["Cl", "2a", 0.8888, 0, 0.1764]], "relaxed_in": "r²SCAN+rVV10", "starting_structure": "a calculated one from the Alexandria database"}, "values": {"mean_charges_e": {"Ag": 0.71, "Br": -0.35, "Cl": -0.47}, "charges_of_unlike_sites_e": {"Br1": -0.4, "Br2": -0.39, "Br3": -0.39, "Br4": -0.23, "Cl1": -0.53, "Cl2": -0.53, "Cl3": -0.53, "Cl4": -0.42, "Cl5": -0.41, "Cl6": -0.41}, "mean_basin_volumes_Å3": {"Ag": 18.2, "Br": 31.9, "Cl": 27.4}}, "ground_state": {"method": "r²SCAN+rVV10", "program": "our DFT code", "energy_above_hull_meV_per_atom": 37, "magnetic_order": "none"}, "notes_on_the_results": {"notes": ["The basins leave out 3% of the cell, where the density is under 0.001 electrons per bohr³.", "The remaining notes are on the crystal's structure and ground state.", "The crystal's relaxation moved far from the starting structure.", "Another structure of this formula, one from Alexandria in space group Cm too but with its atoms arranged differently, lies 9 meV per atom below the crystal.", "In r²SCAN+rVV10, a gap as narrow as this crystal's is often half the real one, or less."]}, "run_times": {"this_property": ["Our DFT code, r²SCAN+rVV10 single point with Bader charges (16 atoms, 96 k-points): 46 s on 16 vCPUs (Intel Xeon)."]}}